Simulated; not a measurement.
{"material": "amorphous Zn₀.₉Hf₀.₁O₀.₆₇N₀.₂₉ on Si", "family": "amorphous insulators on silicon, germanium and other cubic channels", "design": {"channel": "Si", "host": "Zn", "guest": "Hf", "share": 0.1, "nitrogen": 0.3}, "what": "one periodic stack of amorphous Zn₀.₉Hf₀.₁O₀.₆₇N₀.₂₉ and Si(001), with two interfaces", "formula": "Hf8Zn73N28O63Si88", "method": "A stack is periodic, with two abrupt interfaces on Si(001), and has no native oxide, interlayer, hydrogen or fixed charge. The insulator has just enough extra anions to take the electrons of the faces' cut bonds. The insulator was melted and quenched between the faces by the learned potential PET-MAD, with every mass set to 25 u, under restraints that keep the channel whole, its back bonds free of anions, the anions apart and the film unpolarised. Then r²SCAN relaxed it for up to about eight steps at one k-point, with the channel's inner planes held, and lined up the two sides by the potentials at their atoms. The insulator's edges are medians over 6 cells of the glass alone, which PET-MAD quenched and r²SCAN relaxed. They are from PBE0 with 1/ε∞ of exact exchange, in one snapshot of PET-MAD's zero-point and 300 K vibrations. The channel's edges are HSE06's at r²SCAN's lattice, with the valence edge raised as spin–orbit coupling raises r²SCAN's. The code is our DFT code, but for the channel's lattice and spin–orbit shift and the glass's ε∞, which are VASP's.", "check_against_measurements": {"summary": "This method failed its check, against internal photoemission from one group on 12 channels and photoemission from seven groups on silicon. Between channels, a change in the insulator's conduction edge over the channel's valence edge was 0.68 eV off (root mean square), where 0.5 was allowed and predicting no change gives 0.70. A change of insulator was 0.69 eV off for electrons, against 0.64, and 0.87 for holes, against 0.92. Without silica, both were about twice as far off as predicting no change. Against internal photoemission, the conduction edges of insulators other than silica lay 0.5 eV too low on silicon, on average, and 0.5 eV too high on germanium. Barriers for holes were 0.7 eV too high on average, and Al₂O₃'s and HfO₂'s on silicon 0.9 to 2.3 eV too high. Nine of the alloy channels weren't compared, SiGe among them. The channel's gap, which the barrier for electrons subtracts, is unchecked, as are the density, the permittivity and the bonds.", "properties": {}}, "caveats": ["The potential feels no long-range field, and it sets where the ions near the interface end up, and so the interface's dipole. Melting eight pairs again in r²SCAN moved their mean barriers by up to 0.7 eV, and the standard errors leave that out.", "A stack has a gap if r²SCAN gives it over 0.3 eV at its one k-point. The others are averaged in, and the mean is unsound if they are the majority.", "By our own rule, a cell is partly crystallised if its cations' strongest Bragg peak is over half a perfect crystal's. Glassy ones have 0.15 to 0.4 of it, and some lie between.", "The hybrid's gaps of these glasses can miss those of real films by about 2 eV either way. Silica's is 9.9 eV against a measured 8.9 (Afanas'ev and Stesmans, 2000)."], "this_stack": {"electron_barrier_ev": null, "hole_barrier_ev": null, "r2scan_gap_at_one_k_point_ev": 0.292}, "mean_of_all_stacks": {"electron_barrier_ev": null, "hole_barrier_ev": null, "percent_with_a_gap": 0.0}, "partly_crystallised": false, "strongest_bragg_peak_of_the_cations": 0.151, "mean_atom_of_the_channel_faces": {"bonds_to_insulator_anions": 2.0, "bonds_to_insulator_cations": 0.125, "bonds_along_the_face": 0.0, "share_with_under_four_bonds": 0.0}, "largest_force_left_ev_angstrom": 0.307, "quench_ps": 15.0, "structure_from_learned_potential": {"lattice_angstrom": [[10.88, 0.0, 0.0], [0.0, 10.88, 0.0], [0.0, 0.0, 35.021]], "sites_fractional": [["Si", 0.0359, 0.0187, 0.3925], ["Si", 0.2419, 0.2337, 0.3879], ["Si", 0.0192, 0.5205, 0.3881], ["Si", 0.2379, 0.7276, 0.3885], ["Si", 0.5274, 0.0161, 0.3941], ["Si", 0.716, 0.2318, 0.3933], ["Si", 0.5332, 0.5327, 0.3971], ["Si", 0.737, 0.7471, 0.3922], ["Si", 0.1267, 0.373, 0.3495], ["Si", 0.3824, 0.119, 0.3513], ["Si", 0.1334, 0.8786, 0.3502], ["Si", 0.3875, 0.624, 0.3522], ["Si", 0.6211, 0.3788, 0.3535], ["Si", 0.8775, 0.1287, 0.3556], ["Si", 0.627, 0.8789, 0.3503], ["Si", 0.8752, 0.6326, 0.3513], ["Si", 0.998, 0.2489, 0.3122], ["Si", 0.2555, 0.0018, 0.3109], ["Si", 0.0017, 0.7541, 0.3117], ["Si", 0.2555, 0.5004, 0.3122], ["Si", 0.5, 0.2525, 0.3125], ["Si", 0.7558, 0.0035, 0.3129], ["Si", 0.5027, 0.753, 0.3115], ["Si", 0.7498, 0.5016, 0.313], ["Si", 0.125, 0.125, 0.2718], ["Si", 0.375, 0.375, 0.2718], ["Si", 0.125, 0.625, 0.2718], ["Si", 0.375, 0.875, 0.2718], ["Si", 0.625, 0.125, 0.2718], ["Si", 0.875, 0.375, 0.2718], ["Si", 0.625, 0.625, 0.2718], ["Si", 0.875, 0.875, 0.2718], ["Si", 0.0, 0.0, 0.233], ["Si", 0.25, 0.25, 0.233], ["Si", 0.0, 0.5, 0.233], ["Si", 0.25, 0.75, 0.233], ["Si", 0.5, 0.0, 0.233], ["Si", 0.75, 0.25, 0.233], ["Si", 0.5, 0.5, 0.233], ["Si", 0.75, 0.75, 0.233], ["Si", 0.125, 0.375, 0.1942], ["Si", 0.375, 0.125, 0.1942], ["Si", 0.125, 0.875, 0.1942], ["Si", 0.375, 0.625, 0.1942], ["Si", 0.625, 0.375, 0.1942], ["Si", 0.875, 0.125, 0.1942], ["Si", 0.625, 0.875, 0.1942], ["Si", 0.875, 0.625, 0.1942], ["Si", 0.0, 0.25, 0.1553], ["Si", 0.25, 0.0, 0.1553], ["Si", 0.0, 0.75, 0.1553], ["Si", 0.25, 0.5, 0.1553], ["Si", 0.5, 0.25, 0.1553], ["Si", 0.75, 0.0, 0.1553], ["Si", 0.5, 0.75, 0.1553], ["Si", 0.75, 0.5, 0.1553], ["Si", 0.125, 0.125, 0.1165], ["Si", 0.375, 0.375, 0.1165], ["Si", 0.125, 0.625, 0.1165], ["Si", 0.375, 0.875, 0.1165], ["Si", 0.625, 0.125, 0.1165], ["Si", 0.875, 0.375, 0.1165], ["Si", 0.625, 0.625, 0.1165], ["Si", 0.875, 0.875, 0.1165], ["Si", 0.9977, 0.0001, 0.078], ["Si", 0.2502, 0.2489, 0.0777], ["Si", 0.9997, 0.5, 0.0758], ["Si", 0.2512, 0.7471, 0.0772], ["Si", 0.4984, 0.0002, 0.0777], ["Si", 0.7467, 0.2522, 0.0758], ["Si", 0.5045, 0.4952, 0.0771], ["Si", 0.7566, 0.7414, 0.0772], ["Si", 0.1361, 0.3826, 0.0382], ["Si", 0.3634, 0.1135, 0.0382], ["Si", 0.1146, 0.8646, 0.0401], ["Si", 0.3829, 0.624, 0.0395], ["Si", 0.6153, 0.3652, 0.0342], ["Si", 0.8738, 0.1263, 0.0384], ["Si", 0.6303, 0.8738, 0.0428], ["Si", 0.8687, 0.6101, 0.0335], ["Si", 0.0274, 0.2334, 0.0039], ["Si", 0.2151, 0.0008, 0.9991], ["Si", 0.9713, 0.7672, 0.998], ["Si", 0.2855, 0.4855, 0.9972], ["Si", 0.4573, 0.2565, 0.9973], ["Si", 0.767, 0.9754, 0.002], ["Si", 0.5265, 0.7378, 0.0028], ["Si", 0.7133, 0.5079, 0.9919], ["O", 0.3532, 0.8963, 0.7827], ["N", 0.2617, 0.7433, 0.4371], ["Zn", 0.563, 0.603, 0.5813], ["Zn", 0.5946, 0.5973, 0.4893], ["N", 0.8283, 0.1221, 0.6682], ["N", 0.3655, 0.3678, 0.9777], ["Zn", 0.4543, 0.3168, 0.8309], ["O", 0.5673, 0.4861, 0.5374], ["O", 0.4857, 0.1728, 0.9591], ["Hf", 0.2005, 0.2909, 0.7661], ["O", 0.8271, 0.8027, 0.5452], ["O", 0.9909, 0.2865, 0.9619], ["N", 0.2315, 0.9274, 0.9556], ["O", 0.4668, 0.8198, 0.9676], ["O", 0.1438, 0.7229, 0.6469], ["O", 0.3112, 0.2967, 0.4229], ["O", 0.9927, 0.5296, 0.9007], ["Zn", 0.0846, 0.4198, 0.4689], ["O", 0.7655, 0.8143, 0.4325], ["Zn", 0.126, 0.9029, 0.53], ["Zn", 0.2935, 0.8099, 0.6674], ["Zn", 0.5398, 0.8053, 0.5495], ["Zn", 0.6314, 0.8881, 0.4641], ["O", 0.962, 0.4232, 0.6611], ["N", 0.3037, 0.9849, 0.651], ["Zn", 0.2948, 0.285, 0.4758], ["Zn", 0.1617, 0.0316, 0.6214], ["N", 0.9631, 0.018, 0.9081], ["Zn", 0.0709, 0.6938, 0.6953], ["N", 0.6028, 0.8709, 0.8352], ["O", 0.1603, 0.45, 0.7357], ["N", 0.6283, 0.1184, 0.4099], ["Zn", 0.1186, 0.3986, 0.6795], ["O", 0.4888, 0.5245, 0.4422], ["Zn", 0.3697, 0.8534, 0.4657], ["Zn", 0.2983, 0.7581, 0.9509], ["Zn", 0.9263, 0.3387, 0.766], ["N", 0.5866, 0.2975, 0.7895], ["O", 0.4833, 0.9357, 0.4314], ["O", 0.5656, 0.6461, 0.8842], ["Zn", 0.6588, 0.1344, 0.6813], ["Zn", 0.361, 0.4631, 0.6197], ["N", 0.8411, 0.0946, 0.8164], ["Zn", 0.5325, 0.891, 0.7845], ["Zn", 0.9865, 0.0868, 0.7838], ["Zn", 0.4807, 0.1492, 0.765], ["O", 0.5935, 0.9914, 0.6552], ["Zn", 0.4093, 0.5305, 0.8848], ["Zn", 0.3223, 0.5854, 0.4542], ["O", 0.6371, 0.6263, 0.7931], ["O", 0.8466, 0.3082, 0.4998], ["N", 0.8479, 0.7734, 0.8111], ["Zn", 0.7418, 0.7417, 0.5898], ["O", 0.0338, 0.7318, 0.9552], ["Zn", 0.1208, 0.0713, 0.4688], ["O", 0.2404, 0.7084, 0.7171], ["Zn", 0.6304, 0.4076, 0.909], ["N", 0.6213, 0.6325, 0.9832], ["N", 0.0274, 0.2113, 0.7452], ["Zn", 0.905, 0.9588, 0.5544], ["O", 0.0207, 0.6612, 0.5797], ["O", 0.4616, 0.7612, 0.6773], ["O", 0.2404, 0.5817, 0.963], ["Zn", 0.612, 0.3693, 0.7367], ["O", 0.4841, 0.5015, 0.719], ["O", 0.5765, 0.2876, 0.6869], ["O", 0.5227, 0.7669, 0.4937], ["Zn", 0.0674, 0.9057, 0.9337], ["Zn", 0.7734, 0.9661, 0.6364], ["O", 0.1212, 0.1197, 0.9898], ["O", 0.4637, 0.9711, 0.9016], ["Zn", 0.9163, 0.1138, 0.8654], ["O", 0.1168, 0.2442, 0.4822], ["Zn", 0.4835, 0.3324, 0.5323], ["O", 0.9524, 0.3007, 0.5697], ["O", 0.7505, 0.3352, 0.6078], ["O", 0.0005, 0.0402, 0.5151], ["Zn", 0.4556, 0.9827, 0.6181], ["O", 0.2307, 0.1878, 0.9072], ["Zn", 0.7165, 0.1962, 0.8019], ["Hf", 0.7044, 0.6904, 0.8417], ["O", 0.0478, 0.7638, 0.5039], ["Zn", 0.0972, 0.7993, 0.453], ["Zn", 0.1465, 0.5938, 0.6094], ["O", 0.1628, 0.1851, 0.8153], ["O", 0.2626, 0.9661, 0.498], ["O", 0.7713, 0.5462, 0.4995], ["O", 0.0284, 0.4953, 0.5185], ["Zn", 0.2294, 0.7518, 0.8527], ["Zn", 0.2889, 0.0179, 0.9096], ["Zn", 0.7715, 0.933, 0.8192], ["Zn", 0.3068, 0.5436, 0.7152], ["N", 0.749, 0.4655, 0.9445], ["O", 0.3136, 0.3877, 0.8004], ["N", 0.3293, 0.1929, 0.7342], ["Zn", 0.0588, 0.1592, 0.9273], ["N", 0.5156, 0.5244, 0.6302], ["Zn", 0.3148, 0.0804, 0.694], ["O", 0.2886, 0.4154, 0.6712], ["Zn", 0.2055, 0.5101, 0.8227], ["Zn", 0.8661, 0.4932, 0.7049], ["N", 0.9803, 0.487, 0.4321], ["N", 0.7248, 0.0145, 0.4928], ["Zn", 0.0159, 0.795, 0.8055], ["Zn", 0.855, 0.4961, 0.6223], ["O", 0.6969, 0.0141, 0.9618], ["Hf", 0.7558, 0.3949, 0.5418], ["Zn", 0.2556, 0.7615, 0.768], ["Hf", 0.5658, 0.6135, 0.6814], ["O", 0.7679, 0.5077, 0.8492], ["Zn", 0.52, 0.0191, 0.8514], ["O", 0.2376, 0.9289, 0.8615], ["O", 0.5685, 0.0055, 0.7439], ["Hf", 0.8779, 0.1982, 0.6144], ["Zn", 0.9337, 0.4444, 0.8516], ["Zn", 0.6226, 0.3871, 0.6403], ["N", 0.8358, 0.8015, 0.635], ["N", 0.4838, 0.3676, 0.8845], ["O", 0.2645, 0.4656, 0.4879], ["Zn", 0.3769, 0.2901, 0.9237], ["Zn", 0.9887, 0.2219, 0.52], ["O", 0.7826, 0.4205, 0.7499], ["Hf", 0.9291, 0.6464, 0.5301], ["O", 0.0255, 0.4338, 0.8032], ["Zn", 0.9018, 0.3906, 0.9276], ["Zn", 0.8267, 0.7296, 0.6831], ["N", 0.7971, 0.0594, 0.5861], ["Zn", 0.404, 0.316, 0.6984], ["N", 0.2216, 0.4504, 0.5895], ["O", 0.7796, 0.7641, 0.9018], ["Zn", 0.5701, 0.8889, 0.7007], ["Hf", 0.6605, 0.0682, 0.5453], ["Zn", 0.8225, 0.9274, 0.9285], ["O", 0.1414, 0.1274, 0.403], ["Zn", 0.9392, 0.1631, 0.7035], ["N", 0.4966, 0.9795, 0.5639], ["O", 0.0813, 0.931, 0.5841], ["Zn", 0.9164, 0.6726, 0.9173], ["O", 0.4158, 0.12, 0.8214], ["Zn", 0.7833, 0.7052, 0.7611], ["Zn", 0.1602, 0.5354, 0.9169], ["N", 0.6372, 0.2444, 0.5335], ["N", 0.8724, 0.877, 0.9844], ["Zn", 0.7122, 0.1897, 0.475], ["O", 0.648, 0.6286, 0.4021], ["O", 0.7374, 0.5409, 0.6683], ["O", 0.069, 0.1818, 0.6282], ["N", 0.1593, 0.6779, 0.8074], ["Zn", 0.0465, 0.5741, 0.766], ["Zn", 0.5238, 0.9981, 0.9534], ["O", 0.1288, 0.6246, 0.3882], ["O", 0.678, 0.7433, 0.7153], ["Zn", 0.8364, 0.4386, 0.4569], ["N", 0.9364, 0.6503, 0.7273], ["O", 0.0946, 0.9471, 0.7895], ["Hf", 0.2514, 0.0165, 0.8133], ["Zn", 0.9992, 0.8026, 0.6133], ["Zn", 0.1111, 0.3193, 0.5962], ["Zn", 0.481, 0.8013, 0.886], ["Zn", 0.1573, 0.2826, 0.8642], ["Zn", 0.3754, 0.0561, 0.5309], ["O", 0.7995, 0.556, 0.5747], ["O", 0.3522, 0.2278, 0.524], ["O", 0.9734, 0.2855, 0.8799], ["O", 0.3222, 0.6934, 0.8952], ["Zn", 0.6799, 0.4553, 0.802], ["O", 0.2287, 0.4483, 0.8743], ["Zn", 0.6661, 0.6541, 0.931], ["N", 0.018, 0.9541, 0.4371], ["Zn", 0.1944, 0.4806, 0.5369], ["Zn", 0.8729, 0.9662, 0.4674], ["O", 0.7457, 0.3059, 0.433]]}, "structure_after_r2scan": {"lattice_angstrom": [[10.88, 0.0, 0.0], [0.0, 10.88, 0.0], [0.0, 0.0, 35.021]], "sites_fractional": [["Si", 0.034, 0.0232, 0.3919], ["Si", 0.2404, 0.2362, 0.3879], ["Si", 0.0178, 0.5216, 0.3873], ["Si", 0.2345, 0.7295, 0.3877], ["Si", 0.5225, 0.013, 0.3923], ["Si", 0.7146, 0.2356, 0.3922], ["Si", 0.5297, 0.5351, 0.3961], ["Si", 0.7345, 0.7478, 0.3919], ["Si", 0.1262, 0.3741, 0.3485], ["Si", 0.3794, 0.121, 0.3502], ["Si", 0.1303, 0.881, 0.3502], ["Si", 0.3848, 0.626, 0.3518], ["Si", 0.6189, 0.3825, 0.3528], ["Si", 0.8767, 0.1303, 0.3555], ["Si", 0.6262, 0.8773, 0.3487], ["Si", 0.8736, 0.6348, 0.3502], ["Si", 0.9979, 0.2485, 0.3119], ["Si", 0.254, 0.0014, 0.3106], ["Si", 0.0019, 0.7549, 0.3116], ["Si", 0.2553, 0.5008, 0.312], ["Si", 0.5005, 0.2529, 0.3124], ["Si", 0.756, 0.0047, 0.313], ["Si", 0.5019, 0.7515, 0.311], ["Si", 0.7493, 0.5024, 0.3126], ["Si", 0.125, 0.125, 0.2718], ["Si", 0.375, 0.375, 0.2718], ["Si", 0.125, 0.625, 0.2718], ["Si", 0.375, 0.875, 0.2718], ["Si", 0.625, 0.125, 0.2718], ["Si", 0.875, 0.375, 0.2718], ["Si", 0.625, 0.625, 0.2718], ["Si", 0.875, 0.875, 0.2718], ["Si", 0.0, 0.0, 0.233], ["Si", 0.25, 0.25, 0.233], ["Si", 0.0, 0.5, 0.233], ["Si", 0.25, 0.75, 0.233], ["Si", 0.5, 0.0, 0.233], ["Si", 0.75, 0.25, 0.233], ["Si", 0.5, 0.5, 0.233], ["Si", 0.75, 0.75, 0.233], ["Si", 0.125, 0.375, 0.1942], ["Si", 0.375, 0.125, 0.1942], ["Si", 0.125, 0.875, 0.1942], ["Si", 0.375, 0.625, 0.1942], ["Si", 0.625, 0.375, 0.1942], ["Si", 0.875, 0.125, 0.1942], ["Si", 0.625, 0.875, 0.1942], ["Si", 0.875, 0.625, 0.1942], ["Si", 0.0, 0.25, 0.1553], ["Si", 0.25, 0.0, 0.1553], ["Si", 0.0, 0.75, 0.1553], ["Si", 0.25, 0.5, 0.1553], ["Si", 0.5, 0.25, 0.1553], ["Si", 0.75, 0.0, 0.1553], ["Si", 0.5, 0.75, 0.1553], ["Si", 0.75, 0.5, 0.1553], ["Si", 0.125, 0.125, 0.1165], ["Si", 0.375, 0.375, 0.1165], ["Si", 0.125, 0.625, 0.1165], ["Si", 0.375, 0.875, 0.1165], ["Si", 0.625, 0.125, 0.1165], ["Si", 0.875, 0.375, 0.1165], ["Si", 0.625, 0.625, 0.1165], ["Si", 0.875, 0.875, 0.1165], ["Si", 0.9958, 0.002, 0.0778], ["Si", 0.2504, 0.2488, 0.0776], ["Si", 0.9984, 0.5014, 0.0758], ["Si", 0.2517, 0.7477, 0.0774], ["Si", 0.5004, 0.9994, 0.0768], ["Si", 0.7461, 0.2533, 0.0757], ["Si", 0.5031, 0.498, 0.0768], ["Si", 0.7537, 0.7435, 0.0767], ["Si", 0.1353, 0.384, 0.0385], ["Si", 0.3664, 0.1157, 0.0375], ["Si", 0.116, 0.8668, 0.0407], ["Si", 0.3833, 0.6286, 0.0382], ["Si", 0.615, 0.3685, 0.0338], ["Si", 0.8728, 0.1295, 0.0371], ["Si", 0.632, 0.8753, 0.0396], ["Si", 0.8666, 0.6129, 0.0329], ["Si", 0.0274, 0.238, 0.0035], ["Si", 0.2145, 0.0062, 0.0002], ["Si", 0.9749, 0.7671, 0.9991], ["Si", 0.2836, 0.4852, 0.9984], ["Si", 0.4597, 0.2607, 0.9973], ["Si", 0.7743, 0.9769, 0.9993], ["Si", 0.5246, 0.7409, 0.9992], ["Si", 0.7104, 0.5131, 0.9918], ["O", 0.3588, 0.9162, 0.7769], ["N", 0.2591, 0.7468, 0.4362], ["Zn", 0.5656, 0.6019, 0.5813], ["Zn", 0.5927, 0.6, 0.4899], ["N", 0.8152, 0.1303, 0.6693], ["N", 0.3653, 0.3699, 0.9778], ["Zn", 0.4515, 0.323, 0.8321], ["O", 0.5654, 0.4909, 0.5371], ["O", 0.4944, 0.1831, 0.958], ["Hf", 0.1991, 0.3038, 0.7654], ["O", 0.8195, 0.8103, 0.5446], ["O", 0.9945, 0.2937, 0.961], ["N", 0.2218, 0.9317, 0.956], ["O", 0.4637, 0.8216, 0.9631], ["O", 0.1362, 0.731, 0.6471], ["O", 0.3104, 0.299, 0.4227], ["O", 0.9922, 0.5382, 0.9005], ["Zn", 0.0776, 0.4246, 0.4691], ["O", 0.7618, 0.8162, 0.4318], ["Zn", 0.1224, 0.9072, 0.5296], ["Zn", 0.2861, 0.8199, 0.6672], ["Zn", 0.538, 0.8081, 0.5496], ["Zn", 0.6294, 0.892, 0.4641], ["O", 0.9584, 0.432, 0.6613], ["N", 0.2978, 0.9948, 0.6508], ["Zn", 0.2927, 0.2926, 0.476], ["Zn", 0.1556, 0.041, 0.6212], ["N", 0.9594, 0.0262, 0.9052], ["Zn", 0.0683, 0.7018, 0.6964], ["N", 0.6147, 0.8909, 0.8274], ["O", 0.157, 0.4654, 0.7359], ["N", 0.6259, 0.1174, 0.4018], ["Zn", 0.1135, 0.4083, 0.6812], ["O", 0.4869, 0.5271, 0.4414], ["Zn", 0.3674, 0.8561, 0.4649], ["Zn", 0.2568, 0.7554, 0.9557], ["Zn", 0.9248, 0.3441, 0.7683], ["N", 0.5837, 0.3092, 0.7897], ["O", 0.4824, 0.9385, 0.4308], ["O", 0.557, 0.6664, 0.8823], ["Zn", 0.6499, 0.1287, 0.6907], ["Zn", 0.3543, 0.4705, 0.619], ["N", 0.8494, 0.1136, 0.8121], ["Zn", 0.5388, 0.9173, 0.7791], ["Zn", 0.9999, 0.0979, 0.7816], ["Zn", 0.4758, 0.1675, 0.7659], ["O", 0.5866, 0.0016, 0.6538], ["Zn", 0.4098, 0.539, 0.8858], ["Zn", 0.3214, 0.5892, 0.4535], ["O", 0.6365, 0.6369, 0.7915], ["O", 0.8487, 0.3136, 0.4983], ["N", 0.8498, 0.7863, 0.8089], ["Zn", 0.7385, 0.7479, 0.5901], ["O", 0.0415, 0.7283, 0.957], ["Zn", 0.1175, 0.0767, 0.4686], ["O", 0.2383, 0.7217, 0.7166], ["Zn", 0.6197, 0.398, 0.9137], ["N", 0.6185, 0.6349, 0.9794], ["N", 0.0299, 0.2264, 0.7422], ["Zn", 0.9049, 0.9635, 0.5557], ["O", 0.0197, 0.6752, 0.578], ["O", 0.4554, 0.7664, 0.6728], ["O", 0.2353, 0.5771, 0.9634], ["Zn", 0.6078, 0.382, 0.7374], ["O", 0.48, 0.5116, 0.7183], ["O", 0.5719, 0.292, 0.6887], ["O", 0.5197, 0.77, 0.4938], ["Zn", 0.0427, 0.9312, 0.9446], ["Zn", 0.7631, 0.9741, 0.6372], ["O", 0.1205, 0.1238, 0.9893], ["O", 0.4588, 0.9759, 0.9023], ["Zn", 0.9146, 0.1239, 0.863], ["O", 0.1158, 0.249, 0.4829], ["Zn", 0.4874, 0.3337, 0.5335], ["O", 0.9375, 0.3093, 0.5692], ["O", 0.7443, 0.3433, 0.609], ["O", 0.9961, 0.0444, 0.5149], ["Zn", 0.45, 0.9894, 0.6175], ["O", 0.2271, 0.1904, 0.9052], ["Zn", 0.7173, 0.2106, 0.8009], ["Hf", 0.6994, 0.7098, 0.8406], ["O", 0.0409, 0.7715, 0.5024], ["Zn", 0.0958, 0.8066, 0.4517], ["Zn", 0.1375, 0.6015, 0.6092], ["O", 0.162, 0.1918, 0.8131], ["O", 0.2592, 0.9689, 0.4971], ["O", 0.7697, 0.5506, 0.4991], ["O", 0.0217, 0.5018, 0.5186], ["Zn", 0.2279, 0.7579, 0.8537], ["Zn", 0.2798, 0.0177, 0.91], ["Zn", 0.7808, 0.9501, 0.8142], ["Zn", 0.3035, 0.5556, 0.7161], ["N", 0.7459, 0.4659, 0.9439], ["O", 0.3149, 0.3973, 0.7992], ["N", 0.3271, 0.2052, 0.7339], ["Zn", 0.0536, 0.1687, 0.925], ["N", 0.5124, 0.5251, 0.6295], ["Zn", 0.3124, 0.0889, 0.6946], ["O", 0.2828, 0.4273, 0.671], ["Zn", 0.2071, 0.5207, 0.8218], ["Zn", 0.8622, 0.4999, 0.7056], ["N", 0.975, 0.4874, 0.4308], ["N", 0.7203, 0.0214, 0.4918], ["Zn", 0.0185, 0.8031, 0.8049], ["Zn", 0.8432, 0.5023, 0.6237], ["O", 0.7002, 0.0099, 0.9589], ["Hf", 0.7621, 0.399, 0.5418], ["Zn", 0.2544, 0.7809, 0.7675], ["Hf", 0.561, 0.6205, 0.6801], ["O", 0.7684, 0.5261, 0.8472], ["Zn", 0.5145, 0.0084, 0.8523], ["O", 0.2432, 0.9344, 0.8591], ["O", 0.5674, 0.0326, 0.7365], ["Hf", 0.8675, 0.2034, 0.6156], ["Zn", 0.931, 0.4582, 0.8524], ["Zn", 0.6144, 0.3842, 0.642], ["N", 0.8311, 0.81, 0.6348], ["N", 0.4774, 0.3737, 0.8854], ["O", 0.2583, 0.4723, 0.4873], ["Zn", 0.3682, 0.294, 0.9247], ["Zn", 0.9867, 0.2251, 0.5206], ["O", 0.7813, 0.4227, 0.7493], ["Hf", 0.9245, 0.6552, 0.5293], ["O", 0.0225, 0.4457, 0.8033], ["Zn", 0.901, 0.3976, 0.9278], ["Zn", 0.8233, 0.7377, 0.6831], ["N", 0.7926, 0.0634, 0.5864], ["Zn", 0.3996, 0.328, 0.698], ["N", 0.2132, 0.458, 0.5891], ["O", 0.7829, 0.7651, 0.8987], ["Zn", 0.5617, 0.8928, 0.6971], ["Hf", 0.6581, 0.0703, 0.5453], ["Zn", 0.8156, 0.9323, 0.9224], ["O", 0.1389, 0.1315, 0.402], ["Zn", 0.9313, 0.1745, 0.7032], ["N", 0.4929, 0.9814, 0.5631], ["O", 0.0805, 0.9374, 0.5835], ["Zn", 0.9246, 0.6865, 0.9177], ["O", 0.4188, 0.1255, 0.821], ["Zn", 0.7776, 0.7157, 0.7608], ["Zn", 0.1611, 0.5364, 0.9161], ["N", 0.6426, 0.249, 0.5349], ["N", 0.8898, 0.8867, 0.9811], ["Zn", 0.7148, 0.1977, 0.4772], ["O", 0.646, 0.6291, 0.4003], ["O", 0.7332, 0.55, 0.6689], ["O", 0.058, 0.1886, 0.6258], ["N", 0.1635, 0.6885, 0.8063], ["Zn", 0.0404, 0.5862, 0.7672], ["Zn", 0.5243, 0.0091, 0.9537], ["O", 0.1284, 0.6237, 0.3867], ["O", 0.6699, 0.7544, 0.714], ["Zn", 0.8294, 0.4419, 0.4553], ["N", 0.9306, 0.6582, 0.727], ["O", 0.1023, 0.9524, 0.7857], ["Hf", 0.2561, 0.0256, 0.8119], ["Zn", 0.9949, 0.8113, 0.6136], ["Zn", 0.0965, 0.3323, 0.5959], ["Zn", 0.4626, 0.7981, 0.9045], ["Zn", 0.1543, 0.2891, 0.863], ["Zn", 0.3724, 0.0586, 0.5298], ["O", 0.7982, 0.5627, 0.5749], ["O", 0.3558, 0.231, 0.523], ["O", 0.9713, 0.295, 0.8781], ["O", 0.3066, 0.6921, 0.8977], ["Zn", 0.6757, 0.4673, 0.8031], ["O", 0.2254, 0.4527, 0.8723], ["Zn", 0.6728, 0.6434, 0.9268], ["N", 0.0141, 0.9604, 0.4365], ["Zn", 0.1891, 0.4885, 0.5363], ["Zn", 0.8713, 0.973, 0.4681], ["O", 0.7334, 0.307, 0.4331]]}, "definitions": "The barrier for holes is the channel's valence edge less the insulator's, and that for electrons is the insulator's conduction edge less the channel's. By our own rule, the glass's valence edge passes over one filled level for every 20 anions, which in oxides usually puts it 0.2 to 0.7 eV under the highest, and with nitrogen can put it further. Its conduction edge passes over up to as many empty levels that are spread over fewer than ten atoms.", "notes_on_the_results": {"why_null": "Most of this design's stacks have no gap, so charge can cross their interfaces and pin the line-up. The mean barriers are left null, as are those of each stack with no gap."}, "run_times": ["r²SCAN and HSE06 on the channel's crystal in our DFT code (8 atoms): 26 s on 16 vCPUs (Intel Xeon).", "melt, quench and vibrations of the glass with PET-MAD, 6 runs (137 atoms): 4,224 to 4,928 s each on 4 vCPUs (AMD EPYC).", "r²SCAN relaxation of the glass in our DFT code, 6 runs (137 atoms): 368 to 1,154 s each on 16 vCPUs (AMD EPYC, Intel Xeon).", "levels of the glass in our DFT code, once with HSE06 and twice with dielectric-dependent PBE0, 6 runs (137 atoms): 830 to 1,463 s each on 16 vCPUs (AMD EPYC, Intel Xeon).", "melt and quench of the insulator on the channel with PET-MAD, 10 runs (260 atoms): 600 to 1,435 s each on 16 vCPUs (AMD EPYC, Intel Xeon).", "r²SCAN relaxation of the stack in our DFT code, 10 runs (260 atoms): 284 to 438 s each on 16 vCPUs (AMD EPYC, Intel Xeon)."]}